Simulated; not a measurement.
{"material": "Mo₂C on Ga₂AsSb(110)", "family": "semiconductors under one contact", "design": {"semiconductor": "Ga2AsSb", "face": "(110)", "contact": "Mo2C"}, "name": "Mo₂C on Ga₂AsSb(110)", "semiconductor": "Ga2AsSb", "semiconductor_face": "(110)", "contact": "Mo2C", "contact_structure": "ζ-Fe₂N type", "contact_space_group": "Pbcn", "spin": "none, so any magnetic order is left out", "terminating_element": null, "segregated_element": null, "method": "Periodic cells of alternating semiconductor and contact, each with two interfaces and its own orientation of the contact, which takes the strain. The learned potential PET-MAD chose each cell's endings and arrangement. Our DFT code then relaxed all but the semiconductor's middle in r²SCAN (PAW, 480 eV). A barrier joins r²SCAN's Fermi level to the bulk's HSE06 band edges through the electrostatic potential in that middle, with spin–orbit coupling in the valence edge. It and the interface energy are means of the cell's two interfaces. The interface energy is against the bulk semiconductor and the strained contact, whose strain energy is the learned potential's, at the chemical potentials given, which are in the middle of any range that is left free, and against the pure element for any added atoms. That with no reservoir has each cell at the potentials that favour it least, of those that the two crystals allow with the difference between the two mixed elements held as given. A relaxation has settled once its forces are under 0.12 eV/Å and the next step promises under 0.03 eV, or once they are under 0.35 eV/Å and two steps have gained under 0.03 eV.", "check_against_measurements": {"summary": "The calculated electron barriers were compared with 84 published values, for cleanly laid metals and a few silicides on 16 semiconductors, and their difference between two semiconductors under one contact was 0.42 eV off (root mean square), or 0.38 eV without two partly finished cases. Diamond, SiC, GaN and ZnO were then set aside, as their barriers had been 0.6 to 1.2 eV off in separate checks of changing the contact, and on the other eleven it was 0.30 eV off, against 0.58 eV for predicting none, with barriers that were 0.16 eV too low on average, and nearly 0.4 eV on ZnS, ZnTe and CdTe. The difference between two contacts on one III–V crystal was worse than predicting none, and so was that between two nitrides or other such compounds on Si or Ge. On Ge, counting a later comparison, six of the seven contacts that were calculated under 0.35 eV measure 0.49 to 0.60. The ordered alloys, InAs, GaSb, AlSb, AlP, BP, BAs, BeTe, CdSe, the polar faces of CdS, compound contacts on any of these but Si and Ge, hole barriers, interface energies and the effect of changing the face are unchecked.", "properties": {"electron barrier": {"bar": "missed, with an error in a change of 0.42 eV, against a bar of 0.40 and 1.50 for predicting no change, once two partly finished cases are counted", "least_change_taken_as_resolved": "0.45 eV"}}, "failed": {"a barrier's change between two contacts on one III–V crystal": "an error in a change of 0.22 eV, against a bar of 0.40 and 0.17 for predicting no change", "a barrier's change between two nitrides or other such compounds on Si or Ge": "an error in a change of 0.36 eV, against a bar of 0.40 and 0.26 for predicting no change"}}, "notes": ["arsenic's chemical potential is against its layers as r²SCAN relaxed them, which lie much further apart than in grey arsenic", "every interface is clean and at 0 K; the search lets the outer 3 to 4 Å of each crystal mix, which for a reactive metal can take up most or all of the contact, as that may be only 11 Å thick", "the search is short and can miss the lowest arrangement, and the barriers have no image lowering or band bending", "the k-mesh is shifted to leave out the zone's centre, so states at a band's very edge aren't sampled; a negative barrier means that the Fermi level lies in the band, and its size is rough", "VASP supplied the band edges' small steps from the k-mesh to the true extrema, and the spin–orbit shift", "the two mixed elements' chemical potentials differ as the energies of formation of GaAs and GaSb do, or as nearly as the contact allows", "Ga₂AsSb is an ordered crystal, which stands for the alloy with equal parts", "a parent compound's calculated gap is 0.2 to 0.4 eV too narrow, so this crystal's is probably narrower than the real alloy's"], "caution": "Some of these results are doubtful; see the notes after them.", "electron_barrier_eV": 0.06, "hole_barrier_eV": 0.35, "hse06_band_gap_eV": 0.41, "interface_energy_J_per_m2": 1.55, "interface_energy_with_no_reservoir_J_per_m2": 1.66, "values_are": "means over the cells", "cells_without_a_result": 0, "barrier_standard_error_eV": 0.08, "barrier_standard_error_is": "from the 0.14 eV by which such a contact's cells usually scatter", "chemical_potentials_against_the_elements_eV": {"Ga": -0.2, "As": -0.63, "Sb": -0.2, "Mo": -0.13, "C": -0.26}, "cells": [{"contact_face": "(100)", "contact_strains_percent": [6.9, -2.4], "area_angstrom2": 98.6, "formula": "C30As29Ga53Mo72Sb24", "electron_barrier_eV": 0.17, "hole_barrier_eV": 0.25, "interface_energy_J_per_m2": 1.5, "rough_electron_barriers_at_the_semiconductors_upper_and_lower_faces_from_the_field_in_its_middle_eV": [0.0, 0.33], "k_mesh": [4, 2, 1], "largest_force_eV_per_angstrom": 0.05, "relaxation_settled": true, "thickest_mixed_layer_angstrom": 0.0, "contact_atoms": 102, "contact_atoms_over_3.6_angstrom_from_the_semiconductors": 67, "structure_from_the_learned_potential": {"lattice_angstrom": [[0.0, 5.905, 0.0], [-16.703, 0.0, 0.0], [7.907, -2.93, 40.89]], "species": ["Mo", "Mo", "Mo", "Mo", "Mo", "Mo", "Mo", "Mo", "Mo", "Mo", "Mo", "Mo", "C", "C", "C", "C", "C", "C", "Mo", "Mo", "Mo", "Mo", "Mo", "Mo", "Mo", "Mo", "Mo", "Mo", "Mo", "Mo", "Ga", "As", "Ga", "As", "As", "As", "Ga", "Ga", "Ga", "Ga", "Ga", "Sb", "Sb", "Sb", "Sb", "Ga", "Ga", "As", "As", "As", "As", "Ga", "Ga", "Ga", "Ga", "Ga", "Ga", "Ga", "Ga", "Sb", "Sb", "Sb", "Sb", "As", "Ga", "As", "Ga", "As", "Ga", "As", "Ga", "Ga", "Sb", "Ga", "Sb", "Ga", "Sb", "Ga", "Sb", "As", "Ga", "As", "Ga", "As", "Ga", "As", "Ga", "Ga", "Sb", "Ga", "Sb", "Ga", "Sb", "Ga", "Sb", "As", "Ga", "As", "Ga", "As", "Ga", "As", "Ga", "Ga", "Sb", "Ga", "Sb", "Ga", "Sb", "Ga", "Sb", "As", "As", "Ga", "As", "Ga", "As", "Ga", "Ga", "Ga", "Ga", "Sb", "Ga", "Sb", "Sb", "Sb", "Ga", "As", "As", "Ga", "Ga", "As", "As", "Ga", "As", "Ga", "Mo", "Mo", "Mo", "Mo", "Mo", "Mo", "Mo", "Mo", "Mo", "Mo", "Mo", "Mo", "C", "C", "C", "C", "C", "C", "Mo", "Mo", "Mo", "Mo", "Mo", "Mo", "Mo", "Mo", "Mo", "Mo", "Mo", "Mo", "C", "C", "C", "C", "C", "C", "Mo", "Mo", "Mo", "Mo", "Mo", "Mo", "Mo", "Mo", "Mo", "Mo", "Mo", "Mo", "C", "C", "C", "C", "C", "C", "Mo", "Mo", "Mo", "Mo", "Mo", "Mo", "Mo", "Mo", "Mo", "Mo", "Mo", "Mo", "C", "C", "C", "C", "C", "C"], "cartesian_positions_angstrom": [[-15.193, 5.73, -18.002], [-6.815, 1.317, -17.958], [-4.057, 5.717, -17.97], [-1.292, 1.323, -17.968], [-12.395, 1.265, -17.989], [-9.632, 5.734, -17.919], [-9.722, 2.804, -17.977], [-6.952, 4.263, -17.981], [-4.171, 2.75, -17.973], [-15.231, 2.796, -17.963], [-1.306, 4.296, -17.967], [-12.482, 4.192, -17.952], [-14.18, 1.29, -16.882], [-0.262, 5.78, -16.831], [-8.699, 1.369, -16.81], [-3.053, 1.331, -16.798], [-11.468, 5.684, -16.789], [-5.916, 5.66, -16.781], [-2.614, 3.214, -15.816], [-10.627, 1.494, -15.785], [-5.349, 3.892, -15.744], [-13.262, 2.825, -15.728], [-16.243, 4.064, -15.74], [-7.999, 2.996, -15.689], [-7.754, 5.818, -15.684], [-13.247, 5.649, -15.686], [-4.772, 1.025, -15.61], [-15.802, 1.094, -15.585], [-1.926, 5.942, -15.54], [-10.545, 4.244, -15.534], [-0.947, 2.303, -14.133], [-3.805, 5.048, -13.991], [-6.548, 1.9, -13.928], [-8.759, 4.77, -13.694], [-0.072, 5.509, -13.702], [-12.392, 4.234, -13.674], [-14.968, 3.071, -13.678], [-3.719, 2.298, -13.625], [-9.423, 2.371, -13.593], [-12.657, 1.039, -13.44], [-4.067, 5.786, -11.48], [-10.627, 1.395, -11.537], [-2.042, 1.711, -11.49], [-14.495, 1.703, -11.485], [-6.324, 1.29, -11.408], [-8.532, 5.7, -11.319], [-16.581, 6.034, -11.276], [-12.495, 4.688, -9.514], [-4.177, 4.436, -9.387], [-16.636, 4.473, -9.358], [-8.433, 4.291, -9.34], [-6.285, 3.031, -9.409], [-10.642, 3.078, -9.398], [-14.416, 3.209, -9.332], [-2.062, 3.176, -9.326], [-12.515, 5.743, -7.316], [-8.395, 5.788, -7.318], [-4.181, 5.821, -7.297], [-16.655, 5.849, -7.281], [-10.473, 1.472, -7.316], [-14.563, 1.504, -7.319], [-2.073, 1.482, -7.32], [-6.283, 1.46, -7.311], [-12.527, 4.429, -5.22], [-14.615, 3.055, -5.22], [-8.351, 4.429, -5.22], [-10.439, 3.055, -5.22], [-4.176, 4.429, -5.22], [-6.264, 3.055, -5.22], [-16.703, 4.429, -5.22], [-2.088, 3.055, -5.22], [-12.527, 5.803, -3.132], [-14.615, 1.476, -3.132], [-8.351, 5.803, -3.132], [-10.439, 1.476, -3.132], [-4.176, 5.803, -3.132], [-6.264, 1.476, -3.132], [-16.703, 5.803, -3.132], [-2.088, 1.476, -3.132], [-12.527, 4.429, -1.044], [-14.615, 3.055, -1.044], [-8.351, 4.429, -1.044], [-10.439, 3.055, -1.044], [-4.176, 4.429, -1.044], [-6.264, 3.055, -1.044], [-16.703, 4.429, -1.044], [-2.088, 3.055, -1.044], [-12.527, 5.803, 1.044], [-14.615, 1.476, 1.044], [-8.351, 5.803, 1.044], [-10.439, 1.476, 1.044], [-4.176, 5.803, 1.044], [-6.264, 1.476, 1.044], [-16.703, 5.803, 1.044], [-2.088, 1.476, 1.044], [-12.527, 4.429, 3.132], [-14.615, 3.055, 3.132], [-8.351, 4.429, 3.132], [-10.439, 3.055, 3.132], [-4.176, 4.429, 3.132], [-6.264, 3.055, 3.132], [-16.703, 4.429, 3.132], [-2.088, 3.055, 3.132], [-12.527, 5.803, 5.22], [-14.615, 1.476, 5.22], [-8.351, 5.803, 5.22], [-10.439, 1.476, 5.22], [-4.176, 5.803, 5.22], [-6.264, 1.476, 5.22], [-16.703, 5.803, 5.22], [-2.088, 1.476, 5.22], [-12.474, 4.311, 7.193], [-4.225, 4.413, 7.265], [-2.103, 3.182, 7.193], [-0.011, 4.477, 7.345], [-14.611, 3.106, 7.265], [-8.369, 4.457, 7.394], [-10.39, 3.005, 7.329], [-6.321, 3.042, 7.343], [-4.154, 5.921, 9.194], [-12.417, 5.57, 9.246], [-14.453, 1.311, 9.178], [-0.052, 6.047, 9.305], [-2.19, 1.684, 9.268], [-10.508, 1.434, 9.478], [-6.284, 1.478, 9.477], [-8.384, 5.808, 9.549], [-12.267, 4.488, 11.599], [-3.557, 5.42, 11.631], [-3.079, 2.488, 11.66], [-14.039, 1.491, 11.695], [-16.678, 5.679, 11.767], [-0.08, 2.786, 11.819], [-11.283, 1.906, 11.976], [-8.509, 5.064, 11.97], [-5.83, 2.163, 11.984], [-10.399, 4.096, 13.431], [-1.79, 5.701, 13.529], [-7.575, 3.209, 13.497], [-4.498, 4.083, 13.543], [-13.121, 2.996, 13.593], [-15.759, 4.279, 13.655], [-12.761, 5.966, 13.65], [-15.717, 1.273, 13.671], [-4.199, 1.034, 13.672], [-6.965, 0.295, 13.713], [-9.681, 0.958, 13.716], [-1.663, 2.646, 13.815], [-6.363, 4.341, 14.65], [-9.261, 2.813, 14.689], [-0.828, 4.313, 14.812], [-12.012, 4.326, 14.795], [-3.609, 2.702, 14.82], [-14.797, 2.802, 14.844], [-10.904, 5.796, 15.855], [-8.146, 1.367, 15.886], [-16.518, 5.794, 15.934], [-13.751, 1.31, 15.918], [-5.34, 5.705, 15.918], [-2.689, 4.241, 15.921], [-5.479, 2.776, 15.885], [-2.584, 1.265, 15.987], [-10.997, 2.84, 15.914], [-8.212, 4.277, 15.922], [-16.568, 2.817, 15.99], [-13.793, 4.271, 15.977], [-11.925, 1.326, 17.077], [-0.793, 1.303, 17.154], [-6.345, 1.309, 17.101], [-9.125, 5.773, 17.09], [-14.723, 5.777, 17.123], [-3.575, 5.724, 17.148], [-10.13, 4.228, 18.197], [-15.686, 4.261, 18.265], [-4.57, 4.206, 18.234], [-12.905, 2.851, 18.225], [-1.781, 2.82, 18.257], [-7.347, 2.863, 18.21], [-12.908, 5.807, 18.299], [-1.785, 5.767, 18.322], [-7.335, 5.793, 18.264], [-10.133, 1.286, 18.273], [-15.701, 1.298, 18.315], [-4.565, 1.271, 18.285], [-11.925, 4.288, 19.417], [-0.802, 4.265, 19.434], [-6.375, 4.268, 19.416], [-9.152, 2.808, 19.406], [-14.713, 2.806, 19.428], [-3.592, 2.79, 19.427], [-8.174, 1.299, 20.546], [-13.742, 1.285, 20.562], [-2.606, 1.289, 20.551], [-10.949, 5.805, 20.556], [-16.547, 5.791, 20.568], [-5.385, 5.768, 20.544], [-8.171, 4.246, 20.612], [-13.729, 4.221, 20.618], [-2.608, 4.237, 20.615], [-10.938, 2.871, 20.629], [-16.521, 2.857, 20.629], [-5.402, 2.811, 20.595], [-11.942, 1.317, 21.731], [-0.828, 1.34, 21.721], [-6.362, 1.297, 21.729], [-9.148, 5.774, 21.743], [-14.749, 5.76, 21.706], [-3.598, 5.755, 21.712]]}, "structure_relaxed_in_r2scan": {"lattice_angstrom": [[0.0, 5.905, 0.0], [-16.703, 0.0, 0.0], [7.95, -2.92, 40.901]], "species": ["Mo", "Mo", "Mo", "Mo", "Mo", "Mo", "Mo", "Mo", "Mo", "Mo", "Mo", "Mo", "C", "C", "C", "C", "C", "C", "Mo", "Mo", "Mo", "Mo", "Mo", "Mo", "Mo", "Mo", "Mo", "Mo", "Mo", "Mo", "Ga", "As", "Ga", "As", "As", "As", "Ga", "Ga", "Ga", "Ga", "Ga", "Sb", "Sb", "Sb", "Sb", "Ga", "Ga", "As", "As", "As", "As", "Ga", "Ga", "Ga", "Ga", "Ga", "Ga", "Ga", "Ga", "Sb", "Sb", "Sb", "Sb", "As", "Ga", "As", "Ga", "As", "Ga", "As", "Ga", "Ga", "Sb", "Ga", "Sb", "Ga", "Sb", "Ga", "Sb", "As", "Ga", "As", "Ga", "As", "Ga", "As", "Ga", "Ga", "Sb", "Ga", "Sb", "Ga", "Sb", "Ga", "Sb", "As", "Ga", "As", "Ga", "As", "Ga", "As", "Ga", "Ga", "Sb", "Ga", "Sb", "Ga", "Sb", "Ga", "Sb", "As", "As", "Ga", "As", "Ga", "As", "Ga", "Ga", "Ga", "Ga", "Sb", "Ga", "Sb", "Sb", "Sb", "Ga", "As", "As", "Ga", "Ga", "As", "As", "Ga", "As", "Ga", "Mo", "Mo", "Mo", "Mo", "Mo", "Mo", "Mo", "Mo", "Mo", "Mo", "Mo", "Mo", "C", "C", "C", "C", "C", "C", "Mo", "Mo", "Mo", "Mo", "Mo", "Mo", "Mo", "Mo", "Mo", "Mo", "Mo", "Mo", "C", "C", "C", "C", "C", "C", "Mo", "Mo", "Mo", "Mo", "Mo", "Mo", "Mo", "Mo", "Mo", "Mo", "Mo", "Mo", "C", "C", "C", "C", "C", "C", "Mo", "Mo", "Mo", "Mo", "Mo", "Mo", "Mo", "Mo", "Mo", "Mo", "Mo", "Mo", "C", "C", "C", "C", "C", "C"], "cartesian_positions_angstrom": [[-15.176, 5.753, -18.01], [-6.858, 1.324, -17.945], [-4.059, 5.735, -17.954], [-1.328, 1.302, -17.988], [-12.408, 1.268, -17.993], [-9.689, 5.764, -17.939], [-9.703, 2.824, -17.989], [-6.954, 4.271, -17.953], [-4.174, 2.799, -17.929], [-15.237, 2.813, -17.929], [-1.251, 4.257, -17.906], [-12.471, 4.203, -17.906], [-14.173, 1.284, -16.838], [-0.254, 5.831, -16.823], [-8.718, 1.365, -16.809], [-3.055, 1.334, -16.763], [-11.476, 5.701, -16.765], [-5.951, 5.714, -16.752], [-2.578, 3.223, -15.82], [-10.613, 1.463, -15.8], [-5.302, 3.928, -15.794], [-13.302, 2.838, -15.699], [-16.246, 4.068, -15.773], [-7.993, 3.06, -15.751], [-7.782, 5.855, -15.654], [-13.238, 5.683, -15.65], [-4.759, 1.042, -15.582], [-15.792, 1.096, -15.558], [-1.9, 5.937, -15.524], [-10.526, 4.26, -15.532], [-0.973, 2.268, -14.075], [-3.789, 5.045, -13.96], [-6.584, 1.89, -13.925], [-8.729, 4.729, -13.663], [-0.02, 5.489, -13.703], [-12.378, 4.2, -13.661], [-15.038, 3.036, -13.654], [-3.797, 2.409, -13.595], [-9.428, 2.328, -13.622], [-12.59, 1.075, -13.453], [-4.082, 5.785, -11.468], [-10.606, 1.376, -11.525], [-2.079, 1.728, -11.558], [-14.494, 1.695, -11.482], [-6.351, 1.29, -11.419], [-8.525, 5.657, -11.292], [-16.596, 6.036, -11.26], [-12.508, 4.713, -9.508], [-4.185, 4.425, -9.381], [-16.649, 4.47, -9.345], [-8.432, 4.271, -9.304], [-6.281, 3.02, -9.41], [-10.656, 3.085, -9.405], [-14.434, 3.22, -9.342], [-2.066, 3.161, -9.359], [-12.522, 5.757, -7.305], [-8.395, 5.796, -7.31], [-4.179, 5.822, -7.297], [-16.662, 5.854, -7.277], [-10.479, 1.476, -7.319], [-14.571, 1.514, -7.326], [-2.077, 1.487, -7.332], [-6.281, 1.458, -7.309], [-12.527, 4.429, -5.22], [-14.615, 3.055, -5.22], [-8.351, 4.429, -5.22], [-10.439, 3.055, -5.22], [-4.176, 4.429, -5.22], [-6.264, 3.055, -5.22], [-16.703, 4.429, -5.22], [-2.088, 3.055, -5.22], [-12.527, 5.803, -3.132], [-14.615, 1.476, -3.132], [-8.351, 5.803, -3.132], [-10.439, 1.476, -3.132], [-4.176, 5.803, -3.132], [-6.264, 1.476, -3.132], [-16.703, 5.803, -3.132], [-2.088, 1.476, -3.132], [-12.527, 4.429, -1.044], [-14.615, 3.055, -1.044], [-8.351, 4.429, -1.044], [-10.439, 3.055, -1.044], [-4.176, 4.429, -1.044], [-6.264, 3.055, -1.044], [-16.703, 4.429, -1.044], [-2.088, 3.055, -1.044], [-12.527, 5.803, 1.044], [-14.615, 1.476, 1.044], [-8.351, 5.803, 1.044], [-10.439, 1.476, 1.044], [-4.176, 5.803, 1.044], [-6.264, 1.476, 1.044], [-16.703, 5.803, 1.044], [-2.088, 1.476, 1.044], [-12.527, 4.429, 3.132], [-14.615, 3.055, 3.132], [-8.351, 4.429, 3.132], [-10.439, 3.055, 3.132], [-4.176, 4.429, 3.132], [-6.264, 3.055, 3.132], [-16.703, 4.429, 3.132], [-2.088, 3.055, 3.132], [-12.527, 5.803, 5.22], [-14.615, 1.476, 5.22], [-8.351, 5.803, 5.22], [-10.439, 1.476, 5.22], [-4.176, 5.803, 5.22], [-6.264, 1.476, 5.22], [-16.703, 5.803, 5.22], [-2.088, 1.476, 5.22], [-12.472, 4.3, 7.178], [-4.227, 4.401, 7.251], [-2.098, 3.176, 7.198], [-0.004, 4.476, 7.333], [-14.607, 3.093, 7.276], [-8.368, 4.454, 7.383], [-10.386, 2.991, 7.339], [-6.322, 3.032, 7.345], [-4.152, 5.891, 9.191], [-12.43, 5.563, 9.228], [-14.467, 1.328, 9.215], [-0.068, 6.05, 9.285], [-2.204, 1.679, 9.274], [-10.516, 1.418, 9.466], [-6.276, 1.469, 9.467], [-8.377, 5.789, 9.55], [-12.318, 4.539, 11.624], [-3.603, 5.427, 11.669], [-3.068, 2.377, 11.678], [-13.978, 1.477, 11.719], [-16.657, 5.698, 11.768], [-0.093, 2.748, 11.801], [-11.195, 2.014, 11.937], [-8.491, 5.084, 11.983], [-5.858, 2.182, 11.955], [-10.401, 4.143, 13.456], [-1.802, 5.779, 13.523], [-7.575, 3.234, 13.534], [-4.514, 4.103, 13.57], [-13.091, 2.983, 13.615], [-15.818, 4.253, 13.643], [-12.735, 5.989, 13.708], [-15.702, 1.297, 13.709], [-4.255, 1.061, 13.752], [-7.019, 0.295, 13.769], [-9.723, 0.989, 13.775], [-1.667, 2.698, 13.821], [-6.36, 4.349, 14.684], [-9.263, 2.843, 14.702], [-0.826, 4.346, 14.796], [-12.006, 4.306, 14.816], [-3.589, 2.773, 14.828], [-14.781, 2.852, 14.836], [-10.962, 5.828, 15.862], [-8.159, 1.352, 15.886], [-16.535, 5.826, 15.919], [-13.73, 1.325, 15.915], [-5.347, 5.762, 15.909], [-2.615, 4.275, 15.952], [-5.46, 2.809, 15.934], [-2.604, 1.306, 16.001], [-10.98, 2.857, 15.942], [-8.227, 4.268, 15.966], [-16.579, 2.846, 16.007], [-13.788, 4.304, 15.994], [-11.911, 1.342, 17.116], [-0.78, 1.308, 17.163], [-6.328, 1.308, 17.121], [-9.131, 5.801, 17.104], [-14.719, 5.823, 17.111], [-3.562, 5.75, 17.146], [-10.082, 4.241, 18.225], [-15.649, 4.288, 18.271], [-4.544, 4.233, 18.23], [-12.89, 2.876, 18.238], [-1.733, 2.849, 18.265], [-7.312, 2.861, 18.221], [-12.918, 5.817, 18.321], [-1.763, 5.784, 18.32], [-7.33, 5.796, 18.299], [-10.123, 1.299, 18.312], [-15.678, 1.335, 18.311], [-4.523, 1.303, 18.295], [-11.902, 4.296, 19.436], [-0.786, 4.282, 19.467], [-6.347, 4.271, 19.428], [-9.138, 2.826, 19.44], [-14.693, 2.854, 19.456], [-3.569, 2.827, 19.428], [-8.135, 1.324, 20.572], [-13.711, 1.329, 20.576], [-2.603, 1.314, 20.576], [-10.924, 5.823, 20.571], [-16.529, 5.8, 20.594], [-5.365, 5.781, 20.577], [-8.15, 4.266, 20.629], [-13.725, 4.276, 20.644], [-2.619, 4.253, 20.643], [-10.962, 2.879, 20.665], [-16.512, 2.861, 20.638], [-5.389, 2.838, 20.628], [-11.907, 1.321, 21.77], [-0.808, 1.363, 21.736], [-6.319, 1.3, 21.768], [-9.111, 5.787, 21.763], [-14.724, 5.801, 21.747], [-3.577, 5.794, 21.747]]}}, {"contact_face": "(010)", "contact_strains_percent": [4.7, -4.3], "area_angstrom2": 98.6, "formula": "C46As24Ga54Mo96Sb28", "electron_barrier_eV": 0.06, "hole_barrier_eV": 0.35, "interface_energy_J_per_m2": 1.7, "k_mesh": [4, 2, 1], "largest_force_eV_per_angstrom": 0.04, "relaxation_settled": true, "thickest_mixed_layer_angstrom": 0.0, "contact_atoms": 142, "contact_atoms_over_3.6_angstrom_from_the_semiconductors": 98, "structure_from_the_learned_potential": {"lattice_angstrom": [[4.176, 5.905, 0.0], [-12.527, 5.905, 0.0], [3.644, -3.709, 45.441]], "species": ["C", "Mo", "C", "C", "Mo", "C", "Mo", "Mo", "Mo", "Mo", "Mo", "Mo", "Mo", "Mo", "Mo", "Mo", "Mo", "Mo", "C", "Mo", "Mo", "C", "C", "C", "Mo", "Mo", "Mo", "Mo", "Mo", "Mo", "C", "C", "Mo", "Mo", "C", "Ga", "Ga", "Ga", "Sb", "Ga", "Sb", "Sb", "Sb", "Ga", "As", "As", "As", "Ga", "Ga", "Ga", "As", "Ga", "Ga", "Ga", "Ga", "Ga", "Sb", "Sb", "Sb", "Sb", "As", "Ga", "As", "Ga", "As", "Ga", "As", "Ga", "Ga", "Sb", "Ga", "Sb", "Ga", "Sb", "Ga", "Sb", "As", "Ga", "As", "Ga", "As", "Ga", "As", "Ga", "Ga", "Sb", "Ga", "Sb", "Ga", "Sb", "Ga", "Sb", "As", "Ga", "As", "Ga", "As", "Ga", "As", "Ga", "Ga", "Sb", "Ga", "Sb", "Ga", "Sb", "Ga", "Sb", "As", "As", "As", "As", "Ga", "Ga", "Ga", "Ga", "Ga", "Ga", "Sb", "Ga", "Ga", "Sb", "Sb", "Sb", "As", "Ga", "Ga", "Ga", "As", "As", "As", "Ga", "Ga", "Sb", "Sb", "Sb", "Ga", "Sb", "Ga", "Ga", "Ga", "C", "C", "Mo", "Mo", "C", "Mo", "Mo", "Mo", "Mo", "Mo", "Mo", "C", "C", "C", "Mo", "Mo", "C", "Mo", "Mo", "Mo", "Mo", "Mo", "Mo", "Mo", "Mo", "Mo", "Mo", "Mo", "Mo", "C", "Mo", "C", "C", "Mo", "C", "C", "C", "C", "C", "Mo", "Mo", "Mo", "Mo", "Mo", "Mo", "Mo", "Mo", "Mo", "Mo", "Mo", "Mo", "Mo", "Mo", "Mo", "Mo", "C", "C", "C", "C", "C", "C", "C", "C", "Mo", "Mo", "Mo", "Mo", "Mo", "Mo", "Mo", "Mo", "Mo", "Mo", "Mo", "Mo", "Mo", "Mo", "Mo", "Mo", "C", "C", "C", "C", "C", "C", "C", "C", "Mo", "Mo", "Mo", "Mo", "Mo", "Mo", "Mo", "Mo", "Mo", "Mo", "Mo", "Mo", "Mo", "Mo", "Mo", "Mo", "C", "C", "C", "C"], "cartesian_positions_angstrom": [[-3.62, 3.07, -16.416], [-6.117, 5.884, -16.367], [1.528, 4.514, -16.406], [-4.671, 7.508, -16.374], [-8.521, 7.592, -16.345], [-9.954, 5.968, -16.362], [-0.879, 7.355, -16.351], [2.949, 6.133, -16.334], [0.129, 2.876, -16.331], [-2.223, 4.712, -16.329], [-7.196, 10.248, -16.291], [-3.243, 9.133, -16.27], [-9.857, 9.512, -14.941], [-2.447, 2.2, -14.942], [-4.772, 3.951, -14.953], [0.364, 5.41, -14.938], [-11.166, 6.845, -14.916], [-3.496, 6.632, -14.899], [-7.328, 6.738, -14.878], [-5.815, 8.37, -14.882], [-8.812, 5.096, -14.862], [-1.049, 3.818, -14.824], [-8.453, 11.162, -14.799], [-1.986, 8.189, -14.776], [-6.178, 5.776, -13.453], [2.775, 6.152, -13.4], [-7.316, 10.147, -13.387], [-0.565, 7.409, -13.396], [0.083, 2.832, -13.402], [-8.438, 7.697, -13.374], [-4.154, 5.337, -13.371], [-10.496, 8.074, -13.349], [-2.184, 4.811, -13.367], [-3.11, 9.204, -13.363], [-5.214, 9.706, -13.148], [-10.066, 9.784, -12.162], [0.178, 5.211, -12.016], [-4.929, 3.949, -11.959], [-2.436, 2.382, -11.923], [-8.268, 5.366, -11.855], [-6.094, 7.999, -11.827], [-2.504, 7.155, -11.458], [-12.075, 6.034, -11.344], [-9.833, 7.386, -11.16], [0.023, 4.521, -9.463], [-4.277, 4.343, -9.452], [-8.283, 4.46, -9.424], [-10.388, 9.109, -9.458], [-2.091, 3.151, -9.385], [-6.199, 9.073, -9.341], [-8.279, 10.424, -9.173], [-2.12, 8.797, -9.325], [-4.234, 5.736, -7.35], [0.014, 5.791, -7.323], [-8.355, 5.815, -7.321], [-8.306, 11.825, -7.179], [-6.26, 7.382, -7.343], [-10.394, 7.462, -7.351], [-2.087, 1.5, -7.34], [-2.129, 7.279, -7.241], [-8.351, 4.429, -5.22], [-6.264, 8.96, -5.22], [-4.176, 4.429, -5.22], [-6.264, 3.055, -5.22], [-8.351, 10.334, -5.22], [2.088, 3.055, -5.22], [0.0, 4.429, -5.22], [-2.088, 3.055, -5.22], [-8.351, 5.803, -3.132], [-6.264, 7.381, -3.132], [-4.176, 5.803, -3.132], [-2.088, 7.381, -3.132], [-8.351, 11.708, -3.132], [-10.439, 7.381, -3.132], [0.0, 5.803, -3.132], [-2.088, 1.476, -3.132], [-8.351, 4.429, -1.044], [-6.264, 8.96, -1.044], [-4.176, 4.429, -1.044], [-6.264, 3.055, -1.044], [-8.351, 10.334, -1.044], [2.088, 3.055, -1.044], [0.0, 4.429, -1.044], [-2.088, 3.055, -1.044], [-8.351, 5.803, 1.044], [-6.264, 7.381, 1.044], [-4.176, 5.803, 1.044], [-2.088, 7.381, 1.044], [-8.351, 11.708, 1.044], [-10.439, 7.381, 1.044], [0.0, 5.803, 1.044], [-2.088, 1.476, 1.044], [-8.351, 4.429, 3.132], [-6.264, 8.96, 3.132], [-4.176, 4.429, 3.132], [-6.264, 3.055, 3.132], [-8.351, 10.334, 3.132], [2.088, 3.055, 3.132], [0.0, 4.429, 3.132], [-2.088, 3.055, 3.132], [-8.351, 5.803, 5.22], [-6.264, 7.381, 5.22], [-4.176, 5.803, 5.22], [-2.088, 7.381, 5.22], [-8.351, 11.708, 5.22], [-10.439, 7.381, 5.22], [0.0, 5.803, 5.22], [-2.088, 1.476, 5.22], [-8.327, 10.339, 7.262], [0.003, 4.424, 7.308], [-4.21, 4.393, 7.311], [-8.352, 4.446, 7.331], [-10.426, 8.982, 7.293], [-6.242, 8.953, 7.319], [-2.118, 8.937, 7.31], [-2.099, 3.049, 7.321], [-8.302, 11.808, 9.245], [0.004, 5.782, 9.411], [-2.147, 7.259, 9.332], [-4.249, 5.71, 9.433], [-8.364, 5.829, 9.429], [-2.089, 1.478, 9.428], [-10.402, 7.47, 9.424], [-6.26, 7.375, 9.438], [-8.286, 10.407, 11.249], [-2.126, 8.784, 11.41], [-6.203, 9.068, 11.43], [-2.096, 3.139, 11.462], [-8.29, 4.455, 11.52], [-4.281, 4.329, 11.544], [0.017, 4.507, 11.55], [-10.396, 9.095, 11.537], [-9.859, 7.372, 13.25], [-12.093, 6.012, 13.425], [-2.523, 7.134, 13.533], [-6.101, 7.976, 13.909], [-8.276, 5.349, 13.938], [-2.457, 2.348, 14.002], [-4.934, 3.917, 14.044], [0.15, 5.187, 14.094], [2.438, 3.868, 14.24], [-5.223, 9.681, 15.241], [-10.508, 8.055, 15.437], [-3.126, 9.179, 15.445], [-2.201, 4.784, 15.455], [-4.169, 5.309, 15.46], [-7.321, 10.124, 15.47], [-8.449, 7.679, 15.456], [0.07, 2.81, 15.485], [-0.59, 7.377, 15.482], [2.768, 6.136, 15.492], [-6.189, 5.75, 15.534], [-2.004, 8.168, 16.865], [-8.464, 11.138, 16.886], [-1.064, 3.795, 16.912], [-8.824, 5.074, 16.952], [-5.831, 8.343, 16.97], [-7.344, 6.714, 16.96], [-3.51, 6.608, 16.987], [-11.181, 6.821, 17.0], [-9.869, 9.492, 17.023], [0.351, 5.388, 17.02], [-2.464, 2.176, 17.025], [-4.787, 3.925, 17.04], [-3.261, 9.112, 18.357], [-7.21, 10.226, 18.376], [-2.239, 4.69, 18.416], [0.117, 2.857, 18.414], [2.935, 6.113, 18.418], [-0.893, 7.332, 18.434], [-9.969, 5.948, 18.448], [-8.535, 7.571, 18.428], [-4.687, 7.482, 18.461], [1.515, 4.494, 18.49], [-6.134, 5.86, 18.45], [-3.636, 3.048, 18.504], [-1.58, 5.996, 19.968], [-6.807, 4.497, 19.949], [-7.856, 8.924, 19.948], [-0.542, 1.536, 19.961], [-3.578, 6.626, 19.997], [-8.803, 5.12, 19.979], [-9.851, 9.552, 20.004], [-2.527, 2.19, 20.021], [-4.808, 3.886, 20.016], [-5.857, 8.313, 19.984], [-11.074, 6.816, 19.997], [0.407, 5.349, 20.022], [-0.97, 7.358, 21.472], [-6.193, 5.877, 21.453], [-7.243, 10.294, 21.451], [0.064, 2.916, 21.464], [-2.192, 4.625, 21.468], [-3.238, 9.049, 21.457], [-8.464, 7.559, 21.451], [3.021, 6.088, 21.469], [-4.191, 5.253, 21.504], [-5.24, 9.668, 21.49], [-10.464, 8.187, 21.498], [1.026, 6.721, 21.51], [-2.106, 8.202, 23.023], [-7.326, 6.716, 23.012], [-8.369, 11.143, 23.016], [-1.063, 3.77, 23.024], [-3.525, 6.587, 23.03], [-8.751, 5.105, 23.016], [-9.794, 9.533, 23.024], [-2.484, 2.158, 23.036], [-4.857, 3.908, 23.036], [-5.9, 8.329, 23.022], [-11.124, 6.852, 23.026], [0.357, 5.384, 23.041], [-2.25, 4.646, 24.504], [-3.3, 9.069, 24.494], [-8.516, 7.594, 24.483], [2.971, 6.124, 24.492], [-0.921, 7.326, 24.51], [-6.14, 5.841, 24.496], [-7.177, 10.273, 24.488], [0.129, 2.898, 24.5], [-4.718, 7.452, 24.508], [-9.935, 5.98, 24.502], [1.548, 4.512, 24.508], [-3.674, 3.033, 24.517], [-1.584, 5.98, 26.037], [-6.809, 4.495, 26.026], [-7.846, 8.932, 26.016], [-0.535, 1.561, 26.025], [-3.588, 6.606, 26.072], [-8.808, 5.127, 26.058], [-9.841, 9.571, 26.054], [-2.537, 2.189, 26.072], [-4.808, 3.872, 26.078], [-5.85, 8.302, 26.058], [-11.062, 6.84, 26.06], [0.419, 5.362, 26.074], [-0.971, 7.341, 27.544], [-6.197, 5.865, 27.516], [-7.224, 10.312, 27.503], [0.077, 2.94, 27.528], [-2.201, 4.626, 27.544], [-3.243, 9.032, 27.53], [-8.467, 7.565, 27.505], [3.023, 6.103, 27.515], [-4.2, 5.24, 27.58], [-5.238, 9.659, 27.565], [-10.452, 8.214, 27.56], [1.024, 6.718, 27.58]]}, "structure_relaxed_in_r2scan": {"lattice_angstrom": [[4.176, 5.905, 0.0], [-12.527, 5.905, 0.0], [3.636, -3.711, 45.411]], "species": ["C", "Mo", "C", "C", "Mo", "C", "Mo", "Mo", "Mo", "Mo", "Mo", "Mo", "Mo", "Mo", "Mo", "Mo", "Mo", "Mo", "C", "Mo", "Mo", "C", "C", "C", "Mo", "Mo", "Mo", "Mo", "Mo", "Mo", "C", "C", "Mo", "Mo", "C", "Ga", "Ga", "Ga", "Sb", "Ga", "Sb", "Sb", "Sb", "Ga", "As", "As", "As", "Ga", "Ga", "Ga", "As", "Ga", "Ga", "Ga", "Ga", "Ga", "Sb", "Sb", "Sb", "Sb", "As", "Ga", "As", "Ga", "As", "Ga", "As", "Ga", "Ga", "Sb", "Ga", "Sb", "Ga", "Sb", "Ga", "Sb", "As", "Ga", "As", "Ga", "As", "Ga", "As", "Ga", "Ga", "Sb", "Ga", "Sb", "Ga", "Sb", "Ga", "Sb", "As", "Ga", "As", "Ga", "As", "Ga", "As", "Ga", "Ga", "Sb", "Ga", "Sb", "Ga", "Sb", "Ga", "Sb", "As", "As", "As", "As", "Ga", "Ga", "Ga", "Ga", "Ga", "Ga", "Sb", "Ga", "Ga", "Sb", "Sb", "Sb", "As", "Ga", "Ga", "Ga", "As", "As", "As", "Ga", "Ga", "Sb", "Sb", "Sb", "Ga", "Sb", "Ga", "Ga", "Ga", "C", "C", "Mo", "Mo", "C", "Mo", "Mo", "Mo", "Mo", "Mo", "Mo", "C", "C", "C", "Mo", "Mo", "C", "Mo", "Mo", "Mo", "Mo", "Mo", "Mo", "Mo", "Mo", "Mo", "Mo", "Mo", "Mo", "C", "Mo", "C", "C", "Mo", "C", "C", "C", "C", "C", "Mo", "Mo", "Mo", "Mo", "Mo", "Mo", "Mo", "Mo", "Mo", "Mo", "Mo", "Mo", "Mo", "Mo", "Mo", "Mo", "C", "C", "C", "C", "C", "C", "C", "C", "Mo", "Mo", "Mo", "Mo", "Mo", "Mo", "Mo", "Mo", "Mo", "Mo", "Mo", "Mo", "Mo", "Mo", "Mo", "Mo", "C", "C", "C", "C", "C", "C", "C", "C", "Mo", "Mo", "Mo", "Mo", "Mo", "Mo", "Mo", "Mo", "Mo", "Mo", "Mo", "Mo", "Mo", "Mo", "Mo", "Mo", "C", "C", "C", "C"], "cartesian_positions_angstrom": [[-3.616, 3.055, -16.382], [-6.107, 5.9, -16.333], [1.535, 4.554, -16.347], [-4.656, 7.497, -16.339], [-8.488, 7.607, -16.34], [-9.934, 6.0, -16.333], [-0.852, 7.346, -16.344], [2.96, 6.143, -16.332], [0.13, 2.927, -16.342], [-2.196, 4.667, -16.346], [-7.194, 10.296, -16.302], [-3.229, 9.11, -16.292], [-9.848, 9.551, -14.904], [-2.456, 2.21, -14.891], [-4.768, 3.926, -14.915], [0.367, 5.428, -14.868], [-11.131, 6.866, -14.891], [-3.482, 6.645, -14.845], [-7.31, 6.76, -14.85], [-5.789, 8.375, -14.841], [-8.802, 5.13, -14.828], [-1.053, 3.821, -14.808], [-8.412, 11.186, -14.808], [-1.996, 8.195, -14.803], [-6.181, 5.77, -13.421], [2.876, 6.167, -13.371], [-7.3, 10.124, -13.383], [-0.632, 7.403, -13.386], [0.056, 2.819, -13.383], [-8.442, 7.728, -13.372], [-4.178, 5.318, -13.323], [-10.502, 8.115, -13.29], [-2.191, 4.835, -13.348], [-3.135, 9.21, -13.381], [-5.207, 9.702, -13.084], [-10.106, 9.82, -12.169], [0.182, 5.191, -11.968], [-4.881, 3.912, -11.96], [-2.452, 2.39, -11.931], [-8.311, 5.356, -11.839], [-6.082, 7.967, -11.794], [-2.574, 7.158, -11.455], [-12.071, 5.939, -11.284], [-9.903, 7.4, -11.186], [-0.001, 4.516, -9.46], [-4.297, 4.357, -9.443], [-8.287, 4.469, -9.417], [-10.42, 9.094, -9.446], [-2.119, 3.152, -9.384], [-6.175, 9.039, -9.321], [-8.272, 10.359, -9.125], [-2.122, 8.809, -9.322], [-4.226, 5.732, -7.336], [0.008, 5.791, -7.32], [-8.359, 5.815, -7.31], [-8.309, 11.825, -7.179], [-6.25, 7.364, -7.318], [-10.394, 7.463, -7.349], [-2.094, 1.496, -7.346], [-2.133, 7.286, -7.242], [-8.351, 4.429, -5.22], [-6.264, 8.96, -5.22], [-4.176, 4.429, -5.22], [-6.264, 3.055, -5.22], [-8.351, 10.334, -5.22], [2.088, 3.055, -5.22], [0.0, 4.429, -5.22], [-2.088, 3.055, -5.22], [-8.351, 5.803, -3.132], [-6.264, 7.381, -3.132], [-4.176, 5.803, -3.132], [-2.088, 7.381, -3.132], [-8.351, 11.708, -3.132], [-10.439, 7.381, -3.132], [0.0, 5.803, -3.132], [-2.088, 1.476, -3.132], [-8.351, 4.429, -1.044], [-6.264, 8.96, -1.044], [-4.176, 4.429, -1.044], [-6.264, 3.055, -1.044], [-8.351, 10.334, -1.044], [2.088, 3.055, -1.044], [0.0, 4.429, -1.044], [-2.088, 3.055, -1.044], [-8.351, 5.803, 1.044], [-6.264, 7.381, 1.044], [-4.176, 5.803, 1.044], [-2.088, 7.381, 1.044], [-8.351, 11.708, 1.044], [-10.439, 7.381, 1.044], [0.0, 5.803, 1.044], [-2.088, 1.476, 1.044], [-8.351, 4.429, 3.132], [-6.264, 8.96, 3.132], [-4.176, 4.429, 3.132], [-6.264, 3.055, 3.132], [-8.351, 10.334, 3.132], [2.088, 3.055, 3.132], [0.0, 4.429, 3.132], [-2.088, 3.055, 3.132], [-8.351, 5.803, 5.22], [-6.264, 7.381, 5.22], [-4.176, 5.803, 5.22], [-2.088, 7.381, 5.22], [-8.351, 11.708, 5.22], [-10.439, 7.381, 5.22], [0.0, 5.803, 5.22], [-2.088, 1.476, 5.22], [-8.332, 10.343, 7.261], [-0.002, 4.427, 7.311], [-4.21, 4.382, 7.296], [-8.358, 4.439, 7.322], [-10.43, 8.983, 7.298], [-6.255, 8.953, 7.321], [-2.126, 8.931, 7.312], [-2.102, 3.038, 7.337], [-8.304, 11.814, 9.244], [-0.002, 5.781, 9.413], [-2.154, 7.258, 9.332], [-4.244, 5.695, 9.407], [-8.369, 5.82, 9.412], [-2.096, 1.474, 9.45], [-10.399, 7.471, 9.425], [-6.252, 7.353, 9.414], [-8.278, 10.352, 11.202], [-2.137, 8.788, 11.409], [-6.184, 9.03, 11.414], [-2.129, 3.14, 11.479], [-8.297, 4.459, 11.51], [-4.313, 4.337, 11.528], [-0.012, 4.504, 11.553], [-10.426, 9.086, 11.534], [-9.913, 7.386, 13.273], [-12.082, 5.924, 13.372], [-2.589, 7.139, 13.545], [-6.091, 7.951, 13.886], [-8.324, 5.341, 13.93], [-2.468, 2.374, 14.024], [-4.897, 3.893, 14.05], [0.17, 5.176, 14.062], [2.41, 3.899, 14.258], [-5.222, 9.686, 15.177], [-10.516, 8.098, 15.378], [-3.152, 9.192, 15.471], [-2.205, 4.818, 15.439], [-4.192, 5.299, 15.414], [-7.316, 10.107, 15.473], [-8.456, 7.71, 15.464], [0.044, 2.802, 15.475], [-0.65, 7.386, 15.479], [2.864, 6.151, 15.46], [-6.195, 5.752, 15.512], [-2.012, 8.177, 16.895], [-8.427, 11.17, 16.898], [-1.068, 3.804, 16.899], [-8.817, 5.112, 16.92], [-5.806, 8.356, 16.934], [-7.325, 6.741, 16.943], [-3.498, 6.626, 16.936], [-11.144, 6.848, 16.98], [-9.864, 9.534, 16.995], [0.354, 5.41, 16.959], [-2.47, 2.192, 16.982], [-4.784, 3.908, 17.006], [-3.246, 9.091, 18.382], [-7.21, 10.277, 18.392], [-2.212, 4.651, 18.437], [0.115, 2.909, 18.432], [2.947, 6.125, 18.424], [-0.868, 7.33, 18.436], [-9.949, 5.979, 18.424], [-8.505, 7.586, 18.432], [-4.672, 7.478, 18.431], [1.519, 4.537, 18.438], [-6.123, 5.879, 18.427], [-3.63, 3.038, 18.472], [-1.573, 6.0, 19.976], [-6.788, 4.518, 19.954], [-7.848, 8.943, 19.953], [-0.534, 1.564, 19.96], [-3.562, 6.64, 19.987], [-8.791, 5.132, 19.956], [-9.85, 9.567, 19.978], [-2.524, 2.203, 20.02], [-4.789, 3.9, 19.989], [-5.84, 8.332, 19.954], [-11.065, 6.828, 19.977], [0.419, 5.356, 20.005], [-0.96, 7.379, 21.455], [-6.178, 5.901, 21.438], [-7.231, 10.321, 21.434], [0.077, 2.932, 21.462], [-2.186, 4.616, 21.458], [-3.231, 9.053, 21.444], [-8.458, 7.559, 21.429], [3.036, 6.09, 21.448], [-4.182, 5.267, 21.464], [-5.232, 9.683, 21.453], [-10.452, 8.2, 21.457], [1.037, 6.727, 21.476], [-2.096, 8.21, 23.028], [-7.319, 6.733, 23.017], [-8.364, 11.151, 23.021], [-1.056, 3.785, 23.035], [-3.534, 6.613, 22.995], [-8.753, 5.133, 22.978], [-9.807, 9.555, 22.992], [-2.491, 2.179, 23.0], [-4.834, 3.908, 22.997], [-5.877, 8.323, 22.98], [-11.099, 6.85, 22.99], [0.384, 5.383, 23.005], [-2.224, 4.637, 24.529], [-3.27, 9.069, 24.505], [-8.49, 7.592, 24.5], [2.999, 6.119, 24.509], [-0.926, 7.354, 24.523], [-6.149, 5.864, 24.507], [-7.189, 10.292, 24.499], [0.12, 2.922, 24.516], [-4.71, 7.468, 24.476], [-9.928, 5.988, 24.469], [1.557, 4.524, 24.482], [-3.666, 3.042, 24.485], [-1.578, 5.997, 26.05], [-6.799, 4.51, 26.043], [-7.837, 8.939, 26.027], [-0.533, 1.574, 26.043], [-3.58, 6.628, 26.062], [-8.795, 5.148, 26.04], [-9.835, 9.59, 26.051], [-2.526, 2.214, 26.07], [-4.806, 3.872, 26.068], [-5.838, 8.299, 26.056], [-11.061, 6.832, 26.043], [0.423, 5.362, 26.063], [-0.964, 7.347, 27.548], [-6.198, 5.875, 27.523], [-7.221, 10.319, 27.482], [0.091, 2.948, 27.518], [-2.187, 4.642, 27.549], [-3.236, 9.044, 27.524], [-8.455, 7.565, 27.496], [3.035, 6.11, 27.515], [-4.195, 5.252, 27.547], [-5.234, 9.681, 27.541], [-10.448, 8.21, 27.528], [1.039, 6.735, 27.552]]}}, {"contact_face": "(110)", "contact_strains_percent": [-1.8, -5.8], "area_angstrom2": 74.0, "formula": "C24As18Ga36Mo56Sb17", "electron_barrier_eV": -0.05, "hole_barrier_eV": 0.46, "interface_energy_J_per_m2": 1.44, "k_mesh": [4, 4, 1], "largest_force_eV_per_angstrom": 0.1, "relaxation_settled": true, "thickest_mixed_layer_angstrom": 0.0, "contact_atoms": 80, "contact_atoms_over_3.6_angstrom_from_the_semiconductors": 48, "structure_from_the_learned_potential": {"lattice_angstrom": [[4.176, 5.905, 0.0], [-8.351, 5.905, 0.0], [-3.09, 1.478, 36.975]], "species": ["Mo", "Mo", "Mo", "C", "C", "Mo", "C", "C", "Mo", "Mo", "Mo", "Mo", "C", "C", "C", "C", "Mo", "Mo", "Mo", "Mo", "Mo", "Mo", "Mo", "Mo", "Ga", "Ga", "Ga", "Sb", "Sb", "Ga", "As", "As", "As", "Ga", "Ga", "Sb", "Ga", "Ga", "Ga", "Sb", "Sb", "As", "Ga", "As", "Ga", "As", "Ga", "Ga", "Sb", "Ga", "Sb", "Ga", "Sb", "As", "Ga", "As", "Ga", "As", "Ga", "Ga", "Sb", "Ga", "Sb", "Ga", "Sb", "As", "Ga", "As", "Ga", "As", "Ga", "Ga", "Sb", "Ga", "Sb", "Ga", "Sb", "As", "As", "As", "Ga", "Ga", "Ga", "Ga", "Ga", "Ga", "Sb", "Sb", "Sb", "As", "As", "As", "Ga", "Ga", "Ga", "Mo", "Mo", "Mo", "Mo", "Mo", "Mo", "Mo", "Mo", "C", "C", "C", "C", "Mo", "Mo", "Mo", "Mo", "Mo", "C", "Mo", "C", "C", "C", "Mo", "Mo", "Mo", "Mo", "Mo", "Mo", "Mo", "Mo", "Mo", "Mo", "Mo", "Mo", "Mo", "Mo", "C", "C", "C", "C", "C", "C", "C", "C", "Mo", "Mo", "Mo", "Mo", "Mo", "Mo", "Mo", "Mo", "Mo", "Mo", "Mo", "Mo"], "cartesian_positions_angstrom": [[-4.557, 10.493, -14.871], [-5.151, 6.47, -14.86], [-0.355, 7.503, -14.845], [-0.692, 5.497, -14.85], [-4.909, 8.479, -14.842], [-0.967, 3.504, -14.796], [-6.92, 5.47, -14.832], [-2.724, 2.488, -14.817], [-3.066, 8.073, -13.961], [-3.684, 4.097, -13.92], [0.47, 1.152, -13.835], [1.113, 5.126, -13.84], [-1.306, 9.078, -13.841], [2.865, 6.127, -13.789], [-3.381, 6.091, -13.797], [0.807, 3.14, -13.729], [-6.46, 4.762, -12.926], [-5.667, 8.706, -12.897], [-1.528, 5.748, -12.913], [1.879, 7.69, -12.824], [-0.814, 8.253, -12.008], [-4.397, 6.227, -11.957], [-4.858, 11.106, -11.93], [-0.251, 3.32, -11.883], [-3.516, 8.791, -11.449], [-2.794, 3.874, -11.366], [0.735, 5.841, -11.27], [-6.915, 6.933, -11.074], [-2.115, 6.559, -10.313], [-1.476, 1.531, -10.274], [-4.414, 4.721, -9.643], [-4.36, 10.359, -9.367], [-0.004, 4.408, -9.34], [-2.136, 9.187, -9.289], [-6.342, 8.976, -9.224], [2.07, 7.479, -7.564], [-4.145, 5.786, -7.317], [0.047, 5.835, -7.265], [-4.297, 11.73, -7.237], [-2.075, 7.423, -7.275], [-6.3, 7.276, -7.253], [-4.176, 4.429, -5.22], [-2.088, 8.96, -5.22], [-4.176, 10.334, -5.22], [2.088, 3.055, -5.22], [0.0, 4.429, -5.22], [-2.088, 3.055, -5.22], [-4.176, 5.803, -3.132], [-2.088, 7.381, -3.132], [-4.176, 11.708, -3.132], [-6.264, 7.381, -3.132], [0.0, 5.803, -3.132], [2.088, 7.381, -3.132], [-4.176, 4.429, -1.044], [-2.088, 8.96, -1.044], [-4.176, 10.334, -1.044], [2.088, 3.055, -1.044], [0.0, 4.429, -1.044], [-2.088, 3.055, -1.044], [-4.176, 5.803, 1.044], [-2.088, 7.381, 1.044], [-4.176, 11.708, 1.044], [-6.264, 7.381, 1.044], [0.0, 5.803, 1.044], [2.088, 7.381, 1.044], [-4.176, 4.429, 3.132], [-2.088, 8.96, 3.132], [-4.176, 10.334, 3.132], [2.088, 3.055, 3.132], [0.0, 4.429, 3.132], [-2.088, 3.055, 3.132], [-4.176, 5.803, 5.22], [-2.088, 7.381, 5.22], [-4.176, 11.708, 5.22], [-6.264, 7.381, 5.22], [0.0, 5.803, 5.22], [2.088, 7.381, 5.22], [-4.19, 4.345, 7.204], [0.023, 4.437, 7.227], [-4.209, 10.328, 7.324], [-6.269, 8.963, 7.312], [-2.147, 8.924, 7.364], [-2.064, 3.043, 7.374], [-4.166, 5.841, 9.107], [0.096, 6.009, 9.092], [-4.168, 11.582, 9.473], [-6.294, 7.353, 9.426], [-2.084, 7.398, 9.608], [-1.933, 1.637, 9.704], [-4.733, 4.29, 11.031], [0.315, 4.569, 11.09], [-3.592, 10.425, 11.778], [1.474, 2.433, 11.899], [-2.665, 5.624, 11.948], [0.656, 7.48, 11.999], [-1.866, 8.268, 12.364], [-1.266, 3.159, 12.51], [-5.573, 6.127, 12.612], [2.331, 5.031, 12.619], [-0.509, 5.591, 13.403], [-3.923, 3.744, 13.438], [-4.751, 8.642, 13.436], [0.207, 0.673, 13.467], [-2.855, 8.275, 14.259], [-0.775, 2.307, 14.342], [1.292, 5.278, 14.387], [-4.925, 5.306, 14.397], [-3.157, 6.298, 14.445], [-2.54, 10.26, 14.463], [1.001, 3.279, 14.485], [1.619, 7.278, 14.487], [-1.082, 7.89, 15.33], [-5.501, 8.822, 15.398], [-1.694, 3.886, 15.382], [-1.352, 5.895, 15.39], [-7.689, 5.934, 15.419], [-3.491, 2.981, 15.419], [3.078, 4.916, 15.454], [-5.878, 6.836, 15.471], [0.436, 5.471, 16.383], [-3.699, 8.428, 16.358], [-0.329, 1.577, 16.383], [-4.486, 4.529, 16.375], [-3.045, 10.953, 17.298], [1.125, 8.016, 17.292], [1.849, 3.07, 17.296], [-2.314, 6.023, 17.272], [-0.925, 3.726, 18.257], [-5.09, 6.677, 18.245], [2.666, 5.616, 18.258], [-1.506, 8.568, 18.245], [0.878, 4.638, 18.285], [-3.287, 7.586, 18.271], [-1.254, 1.716, 18.289], [-5.419, 4.667, 18.285], [-6.035, 8.23, 19.258], [-1.865, 5.28, 19.259], [-3.898, 11.15, 19.257], [0.268, 8.199, 19.26], [-4.228, 9.142, 19.283], [-0.064, 6.195, 19.293], [0.53, 1.35, 19.296], [-3.642, 4.298, 19.292], [-2.105, 1.914, 20.258], [-6.272, 4.85, 20.251], [1.345, 3.892, 20.247], [-2.826, 6.848, 20.255], [-5.592, 7.387, 21.164], [-1.443, 4.446, 21.182], [3.514, 5.395, 21.15], [-0.664, 8.332, 21.164]]}, "structure_relaxed_in_r2scan": {"lattice_angstrom": [[4.176, 5.905, 0.0], [-8.351, 5.905, 0.0], [-3.135, 1.402, 36.969]], "species": ["Mo", "Mo", "Mo", "C", "C", "Mo", "C", "C", "Mo", "Mo", "Mo", "Mo", "C", "C", "C", "C", "Mo", "Mo", "Mo", "Mo", "Mo", "Mo", "Mo", "Mo", "Ga", "Ga", "Ga", "Sb", "Sb", "Ga", "As", "As", "As", "Ga", "Ga", "Sb", "Ga", "Ga", "Ga", "Sb", "Sb", "As", "Ga", "As", "Ga", "As", "Ga", "Ga", "Sb", "Ga", "Sb", "Ga", "Sb", "As", "Ga", "As", "Ga", "As", "Ga", "Ga", "Sb", "Ga", "Sb", "Ga", "Sb", "As", "Ga", "As", "Ga", "As", "Ga", "Ga", "Sb", "Ga", "Sb", "Ga", "Sb", "As", "As", "As", "Ga", "Ga", "Ga", "Ga", "Ga", "Ga", "Sb", "Sb", "Sb", "As", "As", "As", "Ga", "Ga", "Ga", "Mo", "Mo", "Mo", "Mo", "Mo", "Mo", "Mo", "Mo", "C", "C", "C", "C", "Mo", "Mo", "Mo", "Mo", "Mo", "C", "Mo", "C", "C", "C", "Mo", "Mo", "Mo", "Mo", "Mo", "Mo", "Mo", "Mo", "Mo", "Mo", "Mo", "Mo", "Mo", "Mo", "C", "C", "C", "C", "C", "C", "C", "C", "Mo", "Mo", "Mo", "Mo", "Mo", "Mo", "Mo", "Mo", "Mo", "Mo", "Mo", "Mo"], "cartesian_positions_angstrom": [[-4.573, 10.55, -14.927], [-5.14, 6.494, -14.899], [-0.36, 7.543, -14.898], [-0.682, 5.526, -14.825], [-4.905, 8.518, -14.849], [-0.943, 3.524, -14.848], [-6.915, 5.487, -14.824], [-2.726, 2.532, -14.807], [-3.065, 8.103, -13.993], [-3.697, 4.132, -13.908], [0.483, 1.174, -13.84], [1.122, 5.15, -13.845], [-1.294, 9.098, -13.843], [2.887, 6.149, -13.778], [-3.379, 6.131, -13.828], [0.807, 3.173, -13.751], [-6.438, 4.795, -12.928], [-5.645, 8.743, -12.931], [-1.525, 5.777, -12.908], [1.846, 7.716, -12.85], [-0.818, 8.128, -12.072], [-4.369, 6.273, -11.987], [-4.858, 11.107, -11.947], [-0.295, 3.276, -11.947], [-3.505, 8.809, -11.452], [-2.877, 3.906, -11.362], [0.728, 5.772, -11.263], [-6.905, 6.979, -11.101], [-2.16, 6.554, -10.277], [-1.574, 1.52, -10.277], [-4.437, 4.741, -9.636], [-4.408, 10.36, -9.354], [-0.004, 4.317, -9.351], [-2.158, 9.213, -9.268], [-6.351, 8.93, -9.088], [2.086, 7.499, -7.573], [-4.11, 5.756, -7.326], [0.065, 5.825, -7.308], [-4.306, 11.722, -7.24], [-2.064, 7.421, -7.279], [-6.274, 7.219, -7.172], [-4.176, 4.429, -5.22], [-2.088, 8.96, -5.22], [-4.176, 10.334, -5.22], [2.088, 3.055, -5.22], [0.0, 4.429, -5.22], [-2.088, 3.055, -5.22], [-4.176, 5.803, -3.132], [-2.088, 7.381, -3.132], [-4.176, 11.708, -3.132], [-6.264, 7.381, -3.132], [0.0, 5.803, -3.132], [2.088, 7.381, -3.132], [-4.176, 4.429, -1.044], [-2.088, 8.96, -1.044], [-4.176, 10.334, -1.044], [2.088, 3.055, -1.044], [0.0, 4.429, -1.044], [-2.088, 3.055, -1.044], [-4.176, 5.803, 1.044], [-2.088, 7.381, 1.044], [-4.176, 11.708, 1.044], [-6.264, 7.381, 1.044], [0.0, 5.803, 1.044], [2.088, 7.381, 1.044], [-4.176, 4.429, 3.132], [-2.088, 8.96, 3.132], [-4.176, 10.334, 3.132], [2.088, 3.055, 3.132], [0.0, 4.429, 3.132], [-2.088, 3.055, 3.132], [-4.176, 5.803, 5.22], [-2.088, 7.381, 5.22], [-4.176, 11.708, 5.22], [-6.264, 7.381, 5.22], [0.0, 5.803, 5.22], [2.088, 7.381, 5.22], [-4.188, 4.324, 7.174], [0.026, 4.422, 7.213], [-4.212, 10.321, 7.299], [-6.267, 8.933, 7.342], [-2.155, 8.911, 7.383], [-2.058, 3.042, 7.368], [-4.143, 5.786, 9.1], [0.068, 6.022, 9.062], [-4.161, 11.592, 9.444], [-6.259, 7.318, 9.448], [-2.106, 7.397, 9.62], [-1.952, 1.633, 9.654], [-4.795, 4.333, 11.047], [0.359, 4.637, 11.078], [-3.604, 10.51, 11.753], [1.466, 2.508, 11.867], [-2.685, 5.632, 11.969], [0.766, 7.545, 11.991], [-1.81, 8.236, 12.353], [-1.209, 3.233, 12.541], [-5.597, 6.179, 12.597], [2.331, 5.074, 12.63], [-0.48, 5.681, 13.422], [-3.935, 3.781, 13.469], [-4.753, 8.713, 13.44], [0.231, 0.705, 13.481], [-2.844, 8.29, 14.216], [-0.752, 2.349, 14.355], [1.322, 5.314, 14.427], [-4.936, 5.343, 14.409], [-3.164, 6.334, 14.418], [-2.534, 10.278, 14.455], [1.024, 3.326, 14.492], [1.648, 7.312, 14.452], [-1.107, 7.929, 15.343], [-5.485, 8.872, 15.397], [-1.692, 3.906, 15.386], [-1.366, 5.929, 15.349], [-7.658, 5.976, 15.41], [-3.478, 2.986, 15.394], [3.099, 4.965, 15.489], [-5.845, 6.875, 15.482], [0.408, 5.52, 16.384], [-3.697, 8.47, 16.375], [-0.304, 1.61, 16.402], [-4.457, 4.536, 16.376], [-3.044, 10.955, 17.295], [1.117, 7.995, 17.287], [1.82, 3.074, 17.295], [-2.345, 6.026, 17.26], [-0.949, 3.724, 18.239], [-5.1, 6.666, 18.238], [2.647, 5.607, 18.235], [-1.518, 8.561, 18.221], [0.856, 4.632, 18.281], [-3.302, 7.581, 18.273], [-1.27, 1.707, 18.293], [-5.428, 4.657, 18.282], [-6.048, 8.217, 19.242], [-1.89, 5.267, 19.237], [-3.918, 11.141, 19.237], [0.248, 8.189, 19.244], [-4.246, 9.131, 19.275], [-0.092, 6.185, 19.27], [0.513, 1.335, 19.289], [-3.668, 4.29, 19.298], [-2.134, 1.896, 20.245], [-6.3, 4.841, 20.24], [1.33, 3.868, 20.217], [-2.841, 6.824, 20.239], [-5.607, 7.324, 21.132], [-1.475, 4.39, 21.148], [3.477, 5.36, 21.13], [-0.709, 8.304, 21.141]]}}], "notes_on_the_results": {"notes": ["at electron barriers under 0.19 eV the Fermi level is inside r²SCAN's own conduction band, whose electrons may hold the barrier up", "the search could add or remove atoms at the chemical potentials given, as if from a reservoir, and the interface energy includes what that gained; had the two crystals been their only source, with pure elements left over or the alloy's proportions shifted, the same cells would give 1.66 J/m², or less if those elements reacted in turn"]}, "run_times": ["structure search with the learned potential PET-MAD, 3 runs (151 to 248 atoms): 477 to 970 s each on 16 vCPUs (Intel Xeon).", "r²SCAN relaxation in our DFT code, 2 runs (208 to 248 atoms): 344 to 519 s each on 60 vCPUs (Intel Xeon).", "r²SCAN single point in our DFT code (208 atoms): 660 s on 60 vCPUs (AMD EPYC).", "r²SCAN single point in our DFT code (248 atoms): 259 s on 60 vCPUs (Intel Xeon).", "r²SCAN relaxation in our DFT code (151 atoms): 298 s on 16 vCPUs (AMD EPYC).", "r²SCAN single point in our DFT code (151 atoms): 352 s on 16 vCPUs (AMD EPYC)."]}